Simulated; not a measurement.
{"formula": "RbCdSnBr6", "space_group": "P-31c", "property": "electric field gradients and quadrupole couplings", "method": {"name": "r²SCAN+rVV10", "program": "dft", "known_error": "In our tests on 74 crystals, none a known magnet or with a U, 83 quadrupole couplings lay typically 10% from the measured ones, but small ones can be far off, and in four salts with nearly degenerate d orbitals Fe's Mössbauer splittings were mostly 1.6 to 3 times too large."}, "notes": ["The gradients are for atoms at rest. Vzz is the tensor's principal value of largest size. A coupling is the size of eQVzz/h, for the isotope's tabulated quadrupole moment Q (Stone, IAEA, INDC(NDS)-0833, 2021).", "Spin–orbit coupling is left out, which can move the gradients at and beside Sn. In our tests it moved some heavy elements' by next to nothing, and Bi's in Bi₂Se₃ by over half.", "The gradients are those of the magnetic state, whose order, uneven filling of the orbitals or slight distortion can give a site a gradient or an asymmetry that the structure's symmetry forbids. Where it makes a site's atoms differ, the largest is given. An NQR line leaves out the hyperfine field of that order, which would split it.", "The remaining notes are on the crystal's structure and ground state.", "r²SCAN+rVV10 can choose the wrong magnetic order, or give one to a crystal that really has none."], "caution": "Some of these results are doubtful; see the notes after them.", "structure": {"cell": {"a": 7.163, "c": 14.647}, "sites": [["Rb", "2b", 0, 0, 0], ["Cd", "2c", "1/3", "2/3", 0.25], ["Sn", "2d", "2/3", "1/3", 0.25], ["Br", "12i", 0.0008, 0.3736, 0.1394]], "relaxed_in": "r²SCAN+rVV10", "starting_structure": "a calculated one from the Alexandria database"}, "values": {"sites": {"Rb": {"Vzz_1e21_V_per_m2": -1.43, "asymmetry": 0.02, "isotope": "87Rb", "quadrupole_coupling_size_MHz": 4.61, "highest_NQR_line_MHz": 2.31}, "Cd": {"Vzz_1e21_V_per_m2": -0.21, "asymmetry": 0.03}, "Sn": {"Vzz_1e21_V_per_m2": -0.3, "asymmetry": 0.01}, "Br": {"Vzz_1e21_V_per_m2": -21.4, "asymmetry": 0.92, "Vzz_axis": "at 89° to its shortest bond (to Cd)", "isotope": "79Br", "quadrupole_coupling_size_MHz": 160, "highest_NQR_line_MHz": 90.2}}}, "ground_state": {"method": "r²SCAN+rVV10", "program": "dft", "energy_above_hull_meV_per_atom": 100, "magnetic_order": "antiferromagnetic"}, "notes_on_the_results": {"notes": ["By Löwdin's projections, Br's p orbital along the axis of Vzz holds 1.96 electrons, and the two across it 1.77 each on average. These counts move charge from anions to cations, so they compare only between sites with like neighbours, and to about 0.03 electron. In our tests an imbalance of under 0.2 electron followed the gradient poorly.", "Where the asymmetry is near 1, Vzz's sign and axis say little.", "The remaining notes are on the crystal's structure and ground state.", "The spins lie 7.2 Å or more apart and hardly couple, so they would be paramagnetic at all but the lowest temperatures.", "In r²SCAN+rVV10, a gap as narrow as this crystal's is often half the real one, or less.", "By the formula's charges, its Sn has a partly filled s shell, so in the real crystal those ions may split into two valences, and have no moments. In our tests the lowest forms of BaBiO₃, SrBiO₃ and BiO₂ had two Bi sites and no moments."]}, "run_times": {"this_property": ["r²SCAN+rVV10 single point with electric field gradients (36 atoms, 54 k-points, spin-polarised): 38 s on 16 vCPUs (AMD EPYC).", "r²SCAN+rVV10 single point (36 atoms, 54 k-points, spin-polarised): 2.1 min on 16 vCPUs (Intel Xeon).", "Together these used 44 vCPU-minutes."]}}